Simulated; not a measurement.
{"formula": "TaRh2", "space_group": "Pnma", "property": "orbital make-up of the electronic states", "method": {"name": "r²SCAN, with Löwdin's projections of the states", "program": "our DFT code", "known_error": "In our tests on 61 crystals, our DFT code and VASP agreed within 0.05 eV on a centre and 1 point on a share nine times in ten, but another choice of orbitals often changes a share by 10 to 60% of itself, and typically moves a centre by 0.1 eV, or by 0.3 for an early metal's d and 0.7 for a metal's p."}, "notes": ["Our DFT code projects the states on free atoms' orbitals, made orthogonal by Löwdin's method, and our own script averages over energy, so counts and shares are approximate.", "A shell's centre is the mean energy of the middle 80% of its filled states, over all its element's atoms, and its marks are the means around their 10% and 90% points. Its count includes its share of the bonds, so a formally empty shell has one too.", "Energies are from the Fermi level, and states are counted down to −12 eV, or −17 for Ta 5d. A shell may have gaps between its marks, so its centre is a mean and needn't be a level. Weight in a distant band can pull a mark far out, and the centre too.", "Densities of states are of both spins, and are converged to about 5%, except beside narrow peaks and in dips. Those at the Fermi level are averaged over about 0.1 eV, so beside a steep edge they take in its tail.", "The rest of the states lies in shells that aren't named, such as most elements' outer s, or in no orbital, as between the atoms. Most metals' empty p shells aren't projected on, so their neighbours' counts and shares take in part of that weight.", "These states are calculated without spin–orbit coupling, which would split Ta 5d."], "caution": "The crystal's structure or ground state is in some doubt; see the notes after the results.", "structure": {"cell": {"a": 5.376, "b": 4.199, "c": 8.035}, "sites": [["Ta", "4c", 0.1759, 0.25, 0.1078], ["Rh", "4c", 0.0593, 0.25, 0.7825], ["Rh", "4c", 0.1594, 0.25, 0.4346]], "relaxed_in": "r²SCAN", "starting_structure": "a calculated one from the Materials Project"}, "values": {"filled_shells": {"Ta 5d": {"electrons_per_atom": 3.7, "centre_eV": -3.59, "lower_mark_eV": -5.5, "upper_mark_eV": -1.1}, "Rh 4d": {"electrons_per_atom": 8.3, "centre_eV": -3.19, "lower_mark_eV": -5.3, "upper_mark_eV": -1.1}}, "states_at_the_fermi_level_per_eV_per_atom": 0.43, "mean_states_per_eV_per_atom_in_ranges_from_the_fermi_level": {"−1.5 to 0 eV": 0.7, "−0.3 to 0 eV": 0.69, "0 to 0.3 eV": 0.38, "0 to 1.5 eV": 0.72}, "shares_at_the_fermi_level_percent": {"Rh 4d": 56, "Ta 5d": 27, "the rest": 17}, "states_at_the_fermi_level_per_eV_per_atom_of_its_element": {"Ta 5d": 0.34, "Rh 4d": 0.36}}, "ground_state": {"method": "r²SCAN", "program": "our DFT code", "energy_above_hull_meV_per_atom": 12, "magnetic_order": "none"}, "notes_on_the_results": {"notes": ["Within 1.5 eV of the Fermi level the density of states, per eV and atom and averaged over about 0.1 eV, is highest (1.32) at the lower end of that range. Within 1.5 eV of the Fermi level it is lowest (0.37) at +0.10 eV.", "The remaining notes are on the crystal's structure and ground state.", "The crystal lies 12 meV per atom above another structure of this formula, one from our own calculations in space group I4_1/amd."]}, "run_times": {"this_property": ["Our DFT code, r²SCAN single point with density of states (12 atoms, 315 k-points, 1,536-point k-mesh for the density of states): 26 s on 16 vCPUs (AMD EPYC)."]}}